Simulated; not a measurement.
{"formula": "RbIn2AcI6", "space_group": "R3", "property": "orbital make-up of the electronic states", "method": {"name": "r²SCAN+rVV10, with Löwdin's projections of the states", "program": "our DFT code", "known_error": "In our tests on 61 crystals, our DFT code and VASP agreed within 0.05 eV on a centre and 1 point on a share nine times in ten, but another choice of orbitals often changes a share by 10 to 60% of itself, and typically moves a centre by 0.1 eV, or by 0.3 for an early metal's d and 0.7 for a metal's p."}, "notes": ["Our DFT code projects the states on free atoms' orbitals, made orthogonal by Löwdin's method, and our own script averages over energy, so counts and shares are approximate.", "A shell's centre is the mean energy of the middle 80% of its filled states, over all its element's atoms, and its marks are the means around their 10% and 90% points. Its count includes its share of the bonds, so a formally empty shell has one too.", "Energies are from the valence-band top, and states are counted down to −12 eV, or −17 for Rb 4p, In 5s, In 5p, Ac 6d and I 5p. A shell may have gaps between its marks, so its centre is a mean and needn't be a level. Weight in a distant band can pull a mark far out, and the centre too.", "The shares of the highest filled and the lowest empty state are means over any states that are degenerate with them. Those within 0.3 eV can differ, since a flatter band nearby can outweigh that state.", "The rest of the states lies in shells that aren't named, such as most elements' outer s, or in no orbital, as between the atoms. Most metals' empty p shells aren't projected on, so their neighbours' counts and shares take in part of that weight.", "The d shell of Ac is wide enough to take in part of the neighbours' states, so its weight in the filled states can be too high.", "The f shell of Ac is empty in the free atom, so its count is mixed in from other states, and its weight in the filled states depends much on the projection.", "These states are calculated without spin–orbit coupling, which would split I 5p, In 5p and Rb 4p.", "The remaining notes are on the crystal's structure and ground state.", "The gap of a halide in r²SCAN+rVV10 is typically 25 to 35% too narrow, by our tests.", "With spin–orbit coupling a gap in r²SCAN+rVV10 is usually too narrow, so it needn't be nearer the real one than the gap without."], "caution": "The crystal's structure or ground state is in some doubt; see the notes after the results.", "structure": {"cell": {"a": 8.803, "c": 21.894}, "sites": [["Rb", "3a", 0, 0, 0], ["In", "3a", 0, 0, 0.2083], ["In", "3a", 0, 0, 0.7256], ["Ac", "3a", 0, 0, 0.5217], ["I", "9b", 0.0399, 0.3298, 0.1124], ["I", "9b", 0.0692, 0.7034, 0.2859]], "relaxed_in": "r²SCAN+rVV10", "starting_structure": "a calculated one from the Alexandria database"}, "values": {"filled_shells": {"Rb 4p": {"electrons_per_atom": 6.0, "centre_eV": -10.95, "lower_mark_eV": -11.1, "upper_mark_eV": -10.9}, "In 5s": {"electrons_per_atom": 1.9, "centre_eV": -2.85, "lower_mark_eV": -4.7, "upper_mark_eV": -0.4}, "In 5p": {"electrons_per_atom": 1.0, "centre_eV": null, "lower_mark_eV": null, "upper_mark_eV": -1.7}, "Ac 6d": {"electrons_per_atom": 1.7, "centre_eV": null, "lower_mark_eV": null, "upper_mark_eV": -1.5}, "Ac 5f": {"electrons_per_atom": 0.4, "centre_eV": -2.01, "lower_mark_eV": -3.6, "upper_mark_eV": -1.0}, "I 5p": {"electrons_per_atom": 5.3, "centre_eV": -2.21, "lower_mark_eV": -3.3, "upper_mark_eV": -1.3}}, "shares_within_0.3_eV_of_the_valence_band_top_percent": {"I 5p": 47, "In 5s": 43, "Ac 6d": 5, "In 5p": 3, "Ac 5f": 1, "the rest": 2}, "shares_within_0.3_eV_of_the_conduction_band_bottom_percent": {"In 5p": 48, "Ac 6d": 34, "I 5p": 6, "Ac 5f": 1, "the rest": 11}, "shares_of_the_highest_filled_state_percent": {"I 5p": 47, "In 5s": 43, "Ac 6d": 4, "In 5p": 3, "Ac 5f": 1, "the rest": 1}, "shares_of_the_lowest_empty_state_percent": {"In 5p": 54, "Ac 6d": 29, "I 5p": 4, "Ac 5f": 1, "the rest": 12}}, "ground_state": {"method": "r²SCAN+rVV10", "program": "our DFT code", "energy_above_hull_meV_per_atom": 96, "magnetic_order": "none"}, "notes_on_the_results": {"notes": ["Part of In 5p lies far down, among the s bands, which pull its lower mark down to −12.3 eV, and can pull its centre too, which comes out at −3.84 eV, so neither is given as a value.", "Part of Ac 6d lies far down, among the s bands, which pull its lower mark down to −12.3 eV, and can pull its centre too, which comes out at −3.74 eV, so neither is given as a value.", "The highest energy at which Rb 4p holds most of the states is −10.91 eV, and the next band begins 6.00 eV above that.", "The remaining notes are on the crystal's structure and ground state.", "The crystal's relaxation moved far from the starting structure."]}, "run_times": {"this_property": ["Our DFT code, r²SCAN+rVV10 single point with density of states (10 atoms, 4×4×4 k-mesh, 8×8×8 k-mesh for the density of states): 70 s on 16 vCPUs (Intel Xeon)."]}}